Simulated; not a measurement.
{"formula": "CuAu3F9", "space_group": "C222_1", "property": "orbital make-up of the electronic states", "method": {"name": "r²SCAN, with Löwdin's projections of the states", "program": "our DFT code", "known_error": "In our tests on 61 crystals, our DFT code and VASP agreed within 0.05 eV on a centre and 1 point on a share nine times in ten, but another choice of orbitals often changes a share by 10 to 60% of itself, and typically moves a centre by 0.1 eV, or by 0.3 for an early metal's d and 0.7 for a metal's p."}, "notes": ["Our DFT code projects the states on free atoms' orbitals, made orthogonal by Löwdin's method, and our own script averages over energy, so counts and shares are approximate.", "A shell's centre is the mean energy of the middle 80% of its filled states, over all its element's atoms, and its marks are the means around their 10% and 90% points. Its count includes its share of the bonds, so a formally empty shell has one too.", "What a shell has below the lowest energy that is counted, as in the 2s bands of N, O and F, is left out, so its count can be short.", "Energies are from the valence-band top, and states are counted down to −12 eV. A shell may have gaps between its marks, so its centre is a mean and needn't be a level. Weight in a distant band can pull a mark far out, and the centre too.", "The shares of the highest filled and the lowest empty state are means over any states that are degenerate with them. Those within 0.3 eV can differ, since a flatter band nearby can outweigh that state.", "The rest of the states lies in shells that aren't named, such as most elements' outer s, or in no orbital, as between the atoms. Most metals' empty p shells aren't projected on, so their neighbours' counts and shares take in part of that weight.", "These states are calculated without spin–orbit coupling, which would split Au 5d.", "The remaining notes are on the crystal's structure and ground state.", "r²SCAN can choose the wrong magnetic order, or give one to a crystal that really has none."], "caution": "The crystal's structure or ground state is in some doubt; see the notes after the results.", "values": {"filled_shells": {"Cu 3d": {"electrons_per_atom": 9.1, "centre_eV": -2.22, "lower_mark_eV": -5.1, "upper_mark_eV": -0.6}, "Au 5d": {"electrons_per_atom": 8.9, "centre_eV": -2.86, "lower_mark_eV": -6.2, "upper_mark_eV": -0.7}, "F 2p": {"electrons_per_atom": 5.6, "centre_eV": -3.7, "lower_mark_eV": -6.4, "upper_mark_eV": -1.1}}, "shares_within_0.3_eV_of_the_valence_band_top_percent": {"Cu 3d": 41, "F 2p": 33, "Au 5d": 21, "the rest": 6}, "shares_within_0.3_eV_of_the_conduction_band_bottom_percent": {"Cu 3d": 57, "F 2p": 21, "Au 5d": 16, "the rest": 6}, "shares_of_the_highest_filled_state_percent": {"Cu 3d": 38, "F 2p": 32, "Au 5d": 18, "the rest": 12}, "shares_of_the_lowest_empty_state_percent": {"Cu 3d": 43, "Au 5d": 28, "F 2p": 21, "the rest": 8}, "other_spins_edge_below_the_valence_band_top_eV": 0.12, "other_spins_edge_above_the_conduction_band_bottom_eV": 0.26, "top_and_bottom_have_opposite_spins": false}, "structure": {"cell": {"a": 9.136, "b": 12.258, "c": 6.788}, "sites": [["Cu", "4a", 0.2452, 0, 0], ["Au", "4a", 0.7507, 0, 0], ["Au", "8c", 0.0075, 0.2527, 0.5586], ["F", "4b", 0, 0.2811, 0.25], ["F", "8c", 0.0588, 0.1035, -0.0041], ["F", "8c", 0.0797, 0.4028, 0.5829], ["F", "8c", 0.2432, 0.1429, 0.3841], ["F", "8c", 0.2453, 0.4297, 0.2546]], "relaxed_in": "r²SCAN", "starting_structure": "a calculated one from the Alexandria database"}, "ground_state": {"method": "r²SCAN", "program": "our DFT code", "energy_above_hull_meV_per_atom": 65, "magnetic_order": "ferromagnetic", "kind_of_order_is_decided_in_this_method": false}, "notes_on_the_results": {"notes": ["The remaining notes are on the crystal's structure and ground state.", "The magnetic order is undecided, since the lowest states are too close to rank with confidence.", "Without a U, the gap in r²SCAN of a compound with moments on an open d shell can be several times too narrow."]}, "run_times": {"this_property": ["Our DFT code, r²SCAN single point with density of states (26 atoms, 80 k-points, 8×8×8 k-mesh for the density of states, spin-polarised): 3.3 min on 16 vCPUs (AMD EPYC)."]}}